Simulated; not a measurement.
{"formula": "CaY4S4", "space_group": "C2/m", "property": "electric field gradients and quadrupole couplings", "method": {"name": "r²SCAN", "program": "dft", "known_error": "In our tests on 74 crystals, 83 quadrupole couplings of various elements lay typically 10% from the measured ones, and within 25% four times in five, though small ones can be far off."}, "notes": ["The gradients are for atoms at rest. Vzz is the tensor's principal value of largest size. A coupling is the size of eQVzz/h, for the isotope's tabulated quadrupole moment Q (Stone, IAEA, INDC(NDS)-0833, 2021). A site's number counts its element's sites in the structure's order."], "caution": "Some of these results are doubtful; see the notes after them.", "structure": {"cell": {"a": 12.992, "b": 3.893, "c": 9.551, "beta": 120.29}, "sites": [["Ca", "2a", 0, 0, 0], ["Y", "4i", 0.1962, 0, 0.7871], ["Y", "4i", 0.4002, 0, 0.6017], ["S", "4i", 0.1993, 0, 0.3025], ["S", "4i", 0.3954, 0, 0.0967]], "relaxed_in": "r²SCAN", "starting_structure": "a calculated one from the Alexandria database"}, "values": {"sites": {"Ca": {"Vzz_1e21_V_per_m2": -0.52, "asymmetry": 0.16, "isotope": "43Ca", "quadrupole_coupling_size_MHz": 0.514, "highest_NQR_line_MHz": 0.11}, "Y1": {"Vzz_1e21_V_per_m2": 2.02, "asymmetry": 0.22}, "Y2": {"Vzz_1e21_V_per_m2": 1.74, "asymmetry": 0.12}, "S1": {"Vzz_1e21_V_per_m2": -0.79, "asymmetry": 0.31, "Vzz_axis": "towards a neighbouring Ca", "isotope": "33S", "quadrupole_coupling_size_MHz": 1.33, "highest_NQR_line_MHz": 0.676}, "S2": {"Vzz_1e21_V_per_m2": 0.71, "asymmetry": 0.34, "Vzz_axis": "at 32° to its shortest bond (to Y)", "isotope": "33S", "quadrupole_coupling_size_MHz": 1.18, "highest_NQR_line_MHz": 0.604}}}, "ground_state": {"method": "r²SCAN", "program": "dft", "energy_above_hull_meV_per_atom": 38, "magnetic_order": "none"}, "notes_on_the_results": {"notes": ["By Löwdin's projections, S1's p orbital along the axis of Vzz holds 1.58 electrons, and the two across it 1.56 each on average; S2's p orbital along the axis of Vzz holds 1.58 electrons, and the two across it 1.60 each on average. These counts move charge from anions to cations, so they compare only between sites with like neighbours, and to about 0.03 electron. In our tests an imbalance of under 0.2 electron followed the gradient poorly.", "At Ca, Y1 and Y2, a coarser mesh of k-points may change the gradient by up to a quarter, or by 0.04 × 10²¹ V/m² where it is small."]}, "run_times": {"this_property": ["r²SCAN single point with electric field gradients, 2 runs (9 atoms): 14 s (960 k-points) and 21 s (2,100 k-points) on 16 vCPUs (AMD EPYC).", "r²SCAN single point (9 atoms, 432 k-points): 10 s on 16 vCPUs (AMD EPYC).", "Together these used 12 vCPU-minutes."]}}